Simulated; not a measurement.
{"series": "dissociative adsorption, as the face changes (reaction: Si₂H₆(g) → SiH₃* + SiH₃*; crystal: 4H-SiC; cover of the other sites: H; site: an atom of a step's edge and a top atom bonded to it)", "what_changes": "the face", "about": "These values are gathered from the members' own records, and the series may have further members that aren't given here. A pair of members is compared in the methods that have both. The methods disagree on it if two put it in opposite orders, each by more than any stated margin, and it's otherwise too close to tell if one is within that margin. Signs are counted likewise. A percentage is null where the mean size is within the margin. Agreement between methods doesn't show that they're right.", "quantities": [{"quantity": "the adsorption energy, in eV", "methods_and_checks": ["Plane-wave PAW DFT on slabs in the DFT code, with no zero-point terms. A learned potential proposed the structures, r²SCAN+rVV10 converged them, and any other method is a single point on those. This sort of step missed our check against measurements. Against 3 measured activation energies of hydrides' and HCl's sticking on Si(001) and Ge(001), with zero-point terms added and the lowest of our mechanisms for each, r²SCAN+rVV10 was off by 0.33 eV on average (98% of their mean size), and too low in each. On the same structures the error was 0.26 eV (77%) in HSE06-D3(BJ), 0.21 eV (62%) in rev-vdW-DF2, 0.19 eV (57%) in RPBE. An apparent activation energy of sticking is only a rough measure of the saddle's energy from the gas. RPBE has no dispersion term, so can put a state that dispersion binds, as it does a large adsorbed molecule, far too high. The methods' agreement is therefore also counted without it."], "members": [{"member": "(000-1) with bilayer steps, at an atom of a step's edge and a top atom bonded to it (bare Si and bare C)", "note": "Its own record lists a doubt. Its reaction energy is for the product in which SiH₃ goes to the Si atom and SiH₃ to the C atom, and its other values are for a path on which SiH₃ goes to the C atom and SiH₃ to the Si atom.", "r²SCAN+rVV10": -0.58, "HSE06-D3(BJ)": -0.85, "rev-vdW-DF2": -0.54, "RPBE": 0.3, "ωB97M-V": -0.65}, {"member": "(0001) with bilayer steps, at an atom of a step's edge and a top atom bonded to it (bare C and bare Si)", "r²SCAN+rVV10": -0.7, "HSE06-D3(BJ)": -0.9, "rev-vdW-DF2": -0.65, "RPBE": 0.05, "ωB97M-V": -0.78}], "agreement": {"margin": 0.03, "all methods but RPBE": {"on_each_member's_sign": {"agree": 2, "disagree": 0}, "on_each_pair's_order": {"agree": 1, "disagree": 0}}, "all methods": {"on_each_member's_sign": {"agree": 0, "disagree": 2}, "on_each_pair's_order": {"agree": 1, "disagree": 0}}, "HSE06-D3(BJ) against r²SCAN+rVV10": {"on_each_member's_sign": {"agree": 2, "disagree": 0}, "on_each_pair's_order": {"agree": 1, "disagree": 0}, "mean_difference": -0.235, "mean_absolute_difference_as_percent_of_the_mean_size": 36.7, "mean_absolute_difference_in_changes_between_members_as_percent_of_their_mean_size": 58.3}, "rev-vdW-DF2 against r²SCAN+rVV10": {"on_each_member's_sign": {"agree": 2, "disagree": 0}, "on_each_pair's_order": {"agree": 1, "disagree": 0}, "mean_difference": 0.045, "mean_absolute_difference_as_percent_of_the_mean_size": 7.0, "mean_absolute_difference_in_changes_between_members_as_percent_of_their_mean_size": 8.3}, "ωB97M-V against r²SCAN+rVV10": {"on_each_member's_sign": {"agree": 2, "disagree": 0}, "on_each_pair's_order": {"agree": 1, "disagree": 0}, "mean_difference": -0.075, "mean_absolute_difference_as_percent_of_the_mean_size": 11.7, "mean_absolute_difference_in_changes_between_members_as_percent_of_their_mean_size": 8.3}, "RPBE against r²SCAN+rVV10": {"on_each_member's_sign": {"agree": 0, "disagree": 2}, "on_each_pair's_order": {"agree": 1, "disagree": 0}, "mean_difference": 0.815, "mean_absolute_difference_as_percent_of_the_mean_size": 127.3, "mean_absolute_difference_in_changes_between_members_as_percent_of_their_mean_size": 108.3}}}, {"quantity": "the reaction energy, in eV", "methods_and_checks": ["Plane-wave PAW DFT on slabs in the DFT code, with no zero-point terms. A learned potential proposed the structures, r²SCAN+rVV10 converged them, and any other method is a single point on those. This sort of step missed our check against measurements. Against 3 measured activation energies of hydrides' and HCl's sticking on Si(001) and Ge(001), with zero-point terms added and the lowest of our mechanisms for each, r²SCAN+rVV10 was off by 0.33 eV on average (98% of their mean size), and too low in each. On the same structures the error was 0.26 eV (77%) in HSE06-D3(BJ), 0.21 eV (62%) in rev-vdW-DF2, 0.19 eV (57%) in RPBE. An apparent activation energy of sticking is only a rough measure of the saddle's energy from the gas. RPBE has no dispersion term, so can put a state that dispersion binds, as it does a large adsorbed molecule, far too high. The methods' agreement is therefore also counted without it."], "members": [{"member": "(000-1) with bilayer steps, at an atom of a step's edge and a top atom bonded to it (bare Si and bare C)", "note": "Its own record lists a doubt. Its reaction energy is for the product in which SiH₃ goes to the Si atom and SiH₃ to the C atom, and its other values are for a path on which SiH₃ goes to the C atom and SiH₃ to the Si atom.", "r²SCAN+rVV10": -3.0, "HSE06-D3(BJ)": -3.33, "rev-vdW-DF2": -2.87, "RPBE": -1.82, "ωB97M-V": -3.22}, {"member": "(0001) with bilayer steps, at an atom of a step's edge and a top atom bonded to it (bare C and bare Si)", "r²SCAN+rVV10": -2.59, "HSE06-D3(BJ)": -2.95, "rev-vdW-DF2": -2.47, "RPBE": -1.43, "ωB97M-V": -2.83}], "agreement": {"margin": 0.03, "all methods but RPBE": {"on_each_member's_sign": {"agree": 2, "disagree": 0}, "on_each_pair's_order": {"agree": 1, "disagree": 0}}, "all methods": {"on_each_member's_sign": {"agree": 2, "disagree": 0}, "on_each_pair's_order": {"agree": 1, "disagree": 0}}, "HSE06-D3(BJ) against r²SCAN+rVV10": {"on_each_member's_sign": {"agree": 2, "disagree": 0}, "on_each_pair's_order": {"agree": 1, "disagree": 0}, "mean_difference": -0.345, "mean_absolute_difference_as_percent_of_the_mean_size": 12.3, "mean_absolute_difference_in_changes_between_members_as_percent_of_their_mean_size": 7.3}, "rev-vdW-DF2 against r²SCAN+rVV10": {"on_each_member's_sign": {"agree": 2, "disagree": 0}, "on_each_pair's_order": {"agree": 1, "disagree": 0}, "mean_difference": 0.125, "mean_absolute_difference_as_percent_of_the_mean_size": 4.5, "mean_absolute_difference_in_changes_between_members_as_percent_of_their_mean_size": 2.4}, "ωB97M-V against r²SCAN+rVV10": {"on_each_member's_sign": {"agree": 2, "disagree": 0}, "on_each_pair's_order": {"agree": 1, "disagree": 0}, "mean_difference": -0.23, "mean_absolute_difference_as_percent_of_the_mean_size": 8.2, "mean_absolute_difference_in_changes_between_members_as_percent_of_their_mean_size": 4.9}, "RPBE against r²SCAN+rVV10": {"on_each_member's_sign": {"agree": 2, "disagree": 0}, "on_each_pair's_order": {"agree": 1, "disagree": 0}, "mean_difference": 1.17, "mean_absolute_difference_as_percent_of_the_mean_size": 41.9, "mean_absolute_difference_in_changes_between_members_as_percent_of_their_mean_size": 4.9}}}]}